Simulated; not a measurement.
{"formula": "MgZn3S4", "space_group": "P-43m", "property": "point defect", "of": {"defect": "Zn vacancy"}, "method": {"name": "HSE06 supercell at one k-point, with the atoms held where r²SCAN left them after a search in PBEsol, and corrected for its size", "program": "VASP 6.6.1, with our DFT code for the band gap and the permittivities, and pydefect 0.10.1 for the correction", "known_error": "This sort of defect wasn't checked systematically, but donors' levels deeper than 0.1 eV were 0.3 eV from measured ones on average, and anion vacancies' 0.5 eV; it binds localised holes less deeply than our study in r²SCAN, by up to 2 eV in the widest gaps."}, "notes": ["Only the nearest neighbours are listed, so longer bonds may be left out.", "The remaining notes are on the crystal's structure and ground state.", "The gap in r²SCAN is typically 20 to 30% too narrow, by our tests."], "caution": "Some of these results are doubtful; see the notes after them.", "structure": {"cell": {"a": 5.458}, "sites": [["Mg", "1a", 0, 0, 0], ["Zn", "3c", 0, 0.5, 0.5], ["S", "4e", 0.2562, 0.2562, 0.2562]], "relaxed_in": "r²SCAN", "starting_structure": "a calculated one from the Materials Project"}, "values": {"host_band_gap_eV": 3.57, "stable_charges": [4, 3, 2, 0, -2], "further_charges_may_be_stable": true, "transition_levels": [{"charges": "+4/+3", "above_valence_band_eV": 0.01, "below_conduction_band_eV": 3.56}, {"charges": "+3/+2", "above_valence_band_eV": 0.25, "below_conduction_band_eV": 3.32}, {"charges": "+2/0", "above_valence_band_eV": 0.62, "below_conduction_band_eV": 2.95}, {"charges": "0/-2", "above_valence_band_eV": 1.25, "below_conduction_band_eV": 2.32}]}, "ground_state": {"method": "r²SCAN", "program": "our DFT code", "energy_above_hull_meV_per_atom": 19, "magnetic_order": "none"}, "notes_on_the_results": {"notes": ["Charges from +4 to −2 were calculated, in a supercell of 48 atoms whose images lie 9.5 Å apart. There, at one mean-value k-point, away from Γ, VASP relaxed 41 defect structures with PBEsol, and then, with r²SCAN, the best at each charge that the defect held. A relaxation stops, often at its first step in the second functional, once it is predicted to gain under 4 meV more in the first or 8 meV in the second, and that gain is counted. One that runs out of steps may have up to 50 meV left. The size correction (after Kumagai and Oba) uses a static permittivity of 8.0.", "VASP then ran HSE06 on seven of the defect's structures and on the perfect cell, with the atoms held. Those are the states that were stable in r²SCAN or might become so, and the hybrid hasn't tested any other charge. The valence-band top is the perfect cell's highest level, moved by r²SCAN's step from its k-point to the true top, and the gap of 3.6 eV is HSE06's by our DFT code.", "As the Fermi level rises through the gap, the defect's charge goes from +4 to +3, then +2, then 0, then −2. (+4/+3) lies 0.01 eV above the valence-band top and 3.56 eV below the conduction-band bottom. (+3/+2) lies 0.25 eV above the valence-band top and 3.32 eV below the conduction-band bottom. (+2/0) lies 0.62 eV above the valence-band top and 2.95 eV below the conduction-band bottom. It takes more than one electron at once, and there the charge +1 lies at most 0.62 eV higher (which is what a free hole adds to the charge of 0), so the size of any negative U isn't known. (0/−2) lies 1.25 eV above the valence-band top and 2.32 eV below the conduction-band bottom. It takes more than one electron at once, but there the charge −1 lies 0.05 eV higher, so near that a negative U isn't shown.", "Counting from the valence-band top, the study from r²SCAN's energies, in the same gap, has (+3/+2) at 0.20 eV; (+2/0) at 0.63 eV; (0/−1) unsettled at 0.69 eV; (−1/−2) at 1.56 eV. That study's energy at a charge of −1 isn't plain r²SCAN's, whose self-interaction tends to spread a carrier. The trapped hole's energy is taken from its orbital, as calculated in the same structure without that carrier.", "At a charge of −2, its 4 nearest S (at first 2.34 Å away) move about 0.05 Å inwards. At a charge of 0, its 4 nearest S (at first 2.34 Å away) move by up to 0.5 Å inwards, and two S have formed a bond of 2.11 Å. At a charge of +2, one S atom nearby moves 2.9 Å, into the empty site, and then has 2 S at 2.18 Å. At a charge of +3, with one unpaired electron and 83% of the atoms' spin on two S, one S atom nearby moves 2.4 Å, into the empty site, and then has 2 S at 2.09 Å. At a charge of +4, one S atom nearby moves 1.9 Å towards the site, and then has 2 S at 1.98 to 2.11 Å, while one other S atom moves 1.9 Å towards the site, and 4 atoms have between them formed 3 S–S bonds of 1.98 to 2.11 Å.", "With self-interaction taken out, the study in r²SCAN traps a hole 1.56 eV from the valence-band top, at a charge of −1. Methods can differ by half an eV or more on such a carrier, even on one structure.", "At a charge of 0 or above, the vacancy's holes can bond the anions around it in many ways. So further starting structures brought those anions together, or moved one towards the empty site. The most promising new structures, if any, were also relaxed in r²SCAN, and count where it finds them clearly lower. A still lower one isn't ruled out. That near the valence-band top, and at so high a charge, (+4/+3) and (+3/+2) may not lie in the gap at all, given the error of the correction for the cell's size.", "The study in r²SCAN has these doubts, which the hybrid hasn't tested. With the Fermi level at the valence-band top, Mg on Zn's site and a distant vacancy of Mg together cost 0.5 eV less, so there this vacancy may turn into such a pair.", "HSE06 often makes so wide a gap too narrow, by a few tenths of an eV or, in the widest, by over 2 eV, so levels may lie further from one edge or both than is given, and one just inside the true gap may be missed."]}, "run_times": {"this_property": ["Our DFT code, r²SCAN single point (8 atoms, 54 k-points): 6 s on 4 vCPUs (AMD EPYC).", "Our DFT code, HSE06 single point with band energies (8 atoms, 54 k-points, bands at 1 k-point): 13 s on 16 vCPUs (AMD EPYC).", "Our DFT code, r²SCAN single point with band energies (8 atoms, 108 k-points, bands at 4 k-points): 4 s on 4 vCPUs (AMD EPYC).", "Our DFT code, r²SCAN DFPT Γ-point phonons, permittivity and Born charges with their ground state (8 atoms, 5×5×5 k-mesh, further k-points of its own for the field's response): 27 s on 16 vCPUs (Intel Xeon).", "pydefect, finite-size charge corrections, 54 runs: 2 to 4 s each on 4 vCPUs, summing to 2.1 min.", "Its runs, timed or not, include those on the perfect crystal, and the semilocal search for the defect's structures."]}}